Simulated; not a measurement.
{"formula": "Rb2(OH)Br", "space_group": "P2_1/m", "property": "point defect", "of": {"defect": "O on Br's site"}, "method": {"name": "r²SCAN+rVV10 supercell at one k-point, searched from several starting structures in PBEsol, corrected for its size, and set against HSE06's band edges", "program": "VASP 6.6.1, with our DFT code for the band edges and the permittivity, and pydefect 0.10.1 for the correction"}, "notes": ["Charges from +3 to −1 were calculated, in a supercell of 50 atoms whose images lie 10.3 Å apart. There, at one mean-value k-point, away from Γ, VASP relaxed 17 defect structures with PBEsol, and then, with r²SCAN+rVV10, the best at each charge that the defect held. A relaxation stops, often at its first step in the second functional, once it is predicted to gain under 4 meV more in the first or 8 meV in the second, and that gain is counted. One that runs out of steps may have up to 50 meV left. The size correction (after Kumagai and Oba) uses a static permittivity of 4.9 to 6.2 by axis.", "Only the nearest neighbours are listed, so longer bonds may be left out.", "The remaining notes are on the crystal's structure and ground state.", "The gap in r²SCAN+rVV10 is typically 20 to 30% too narrow, by our tests."], "caution": "Some of these results are doubtful; see the notes after them.", "values": {"stable_charges": null, "transition_levels": null, "formation_energy_with_fermi_level_at_valence_band_top_eV": null, "formation_energy_with_fermi_level_in_mid_gap_eV": null}, "structure": {"cell": {"a": 6.848, "b": 4.43, "c": 8.845, "beta": 108.38}, "sites": [["Rb", "2e", 0.207, 0.25, 0.3831], ["Rb", "2e", 0.2175, 0.25, 0.9643], ["O", "2e", 0.808, 0.25, 0.8291], ["H", "2e", 0.6595, 0.25, 0.7886], ["Br", "2e", 0.6764, 0.25, 0.3016]], "relaxed_in": "r²SCAN+rVV10", "starting_structure": "a calculated one from the Materials Project"}, "ground_state": {"method": "r²SCAN+rVV10", "program": "our DFT code", "energy_above_hull_meV_per_atom": 9, "magnetic_order": "none"}, "notes_on_the_results": {"notes": ["The band edges are HSE06's, by our DFT code, 5.0 eV apart. Aligned by the mean electrostatic potential, HSE06's valence-band top lies 0.76 eV below r²SCAN+rVV10's, and its conduction-band bottom 0.30 eV above r²SCAN+rVV10's, whose gap is 3.99 eV with the supercell's settings. Unless it is said below, a deep level stays put while those edges move, so its depth changes by that edge's shift.", "The defect's levels aren't settled, since at a charge of +3, +2, +1 and 0 a run didn't finish or didn't settle.", "The study goes on without counting those runs of the defect, so none of the numbers below is settled. That leaves no calculated state at a charge of +3 and +2, though one there may be stable. It may lie far lower, so any formation energy below may be far too high, and any charge beyond those that were calculated is a guess. As the Fermi level rises through the gap, the defect's charge goes from +1 to 0, then −1. (+1/0) lies 1.01 eV above the valence-band top and 4.04 eV below the conduction-band bottom. (0/−1) lies 3.20 eV above the valence-band top and 1.84 eV below the conduction-band bottom. A missing state could only deepen the acceptor level.", "At a charge of −1, it has 6 Rb at 2.79 to 3.03 Å and 2 H at 3.31 to 3.35 Å, where Br had 2 H at 3.11 Å and 7 Rb at 3.45 to 3.59 Å (of which 1 Rb is now 3.94 Å away), and lies 0.3 Å off the site, and one Rb atom has moved 0.9 Å towards the defect's site. At a charge of 0, with one unpaired electron and 97% of the atoms' spin on one O, it has 6 Rb at 2.98 to 3.44 Å and 2 H at 3.39 to 3.42 Å, where Br had 2 H at 3.11 Å and 7 Rb at 3.45 to 3.59 Å (of which 1 Rb is now 3.87 Å away), and lies 0.3 Å off the site. At a charge of +1, it has 2 H at 0.97 to 1.57 Å and 5 Rb at 2.87 to 3.31 Å, where Br had 2 H at 3.11 Å and 7 Rb at 3.45 to 3.59 Å (of which 2 Rb are now 4.24 to 4.34 Å away), and lies 0.3 Å off the site, and 2 H atoms have moved 2.0 to 2.4 Å towards the defect's site, and two O have formed a bond of 1.51 Å.", "Formation energy, not settled: 0.94 eV with the Fermi level in mid-gap (−0.07 eV at the valence-band top and −0.91 eV at the conduction-band bottom), under the conditions of growth that favour the defect most, with chemical potentials, counted from the elements at 0 K, of −1.10 eV for O and −2.70 eV for Br, in equilibrium with solid RbBr from the Materials Project and solid Rb₂O₂ from the Materials Project. Under the conditions that favour it least, it costs 1.29 eV more. Where the energy is below zero, the defect would form until it had moved the Fermi level. These energies put the crystal 9 meV per atom above its competing phases of other formulas, which is within the functional's error, so it is taken as level with them, which narrows the chemical potentials' range or fixes them.", "At a charge of −1 the defect can capture a hole from the valence-band top, which frees 3.20 eV. Its luminescence isn't settled, since its levels aren't, so these numbers are only for information. The atoms then move, by 7.9 amu^½ Å in mass-weighted distance, and give 1.04 eV to phonons, so the emission peaks at 2.17 eV. Of that relaxation, 0.41 eV is the correction for the cell's size, mostly for the ions' polarisation beyond it. The motion and its forces are only those within the cell. By the forces that set off that motion, the phonons' mean energy is 27 meV, and so the Huang–Rhys factor is 39. That makes the band 0.39 eV wide at half its height in the cold, and 0.57 eV at 300 K. The two states' parabolas cross 1.1 eV up, which is the classical barrier to capture without light. Any error in HSE06's gap passes into these energies.", "At a charge of +3, +2, +1 and 0 at least one starting structure didn't settle, or rearranged the whole cell, and is left out."], "on_the_method": {"known_error": "This sort of defect wasn't checked systematically, but donors' levels deeper than 0.1 eV were 0.4 eV from measured ones on average, and anion vacancies' 0.6 eV; formation energies were 0.5 eV off for Schottky and Frenkel pairs, nearly all in halides, and a like calculation of neutral oxygen vacancies was 0.8 eV off."}}, "run_times": {"this_property": ["Our DFT code, r²SCAN single point, 2 runs (10 atoms): 7 s (36 k-points) and 13 s (144 k-points) on 4 vCPUs (AMD EPYC).", "Our DFT code, r²SCAN single point with band energies (10 atoms, 36 k-points, bands at 96 k-points): 9 s on 16 vCPUs (AMD EPYC).", "Our DFT code, r²SCAN single point with band energies (10 atoms, 36 k-points, bands at 37 k-points): 7 s on 4 vCPUs (AMD EPYC).", "Our DFT code, HSE06 single point with band energies (10 atoms, 30 k-points, bands at 3 k-points): 73 s on 16 vCPUs (Intel Xeon).", "Our DFT code, r²SCAN single point with band energies (10 atoms, 80 k-points, bands at 4 k-points): 9 s on 4 vCPUs (Intel Xeon).", "Our DFT code, r²SCAN DFPT Γ-point phonons, permittivity and Born charges with their ground state (10 atoms, 36 k-points, further k-points of its own for the field's response): 23 s on 16 vCPUs (Intel Xeon).", "pydefect, finite-size charge corrections, 11 runs: 2 to 4 s each on 4 vCPUs (AMD EPYC), summing to 31 s.", "Its runs, timed or not, include those on the perfect crystal, and any on an element, but not those behind its hull of competing phases."]}}